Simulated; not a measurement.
{"material": "amorphous SiO₂/largely crystalline HfO₂ with an oxide layer of 50% Ce and 50% Yb, at 3.6×10¹⁴ cations/cm²", "family": "thinner and thicker dipole layers between amorphous silica and largely crystalline hafnia", "design": {"dopant": "Ce", "codopant": "Yb", "share": 50, "cations": 4}, "added_cations_1e14_per_cm2": {"Ce": 1.81, "Yb": 1.81}, "method": "Learned potentials made this structure. NEP89 quenched the two films, and PET-MAD relaxed them, and then, with every mass set to 25 u, melted the middle of the stack at 5000 K, held it at 3200 K for 4.5 ps, cooled it to 1400 K in 9 ps and then to 100 K, and relaxed it. r²SCAN in VASP at 420 eV (PAW, Γ point, dipole correction) then relaxed it for up to 12 steps, towards 0.12 eV/Å. Atoms tagged 0 stayed where the potentials put them, and those tagged 2 moved as one body. A threshold shift is the vacuum step of a blank, which is the same stack with a layer of HfO₂, less this stack's. The learned potential is poor for open 4f shells, so it melted Lu in place of Yb, and only the DFT relaxation tells the two apart. There Yb is trivalent, with its 4f electrons held in the core, so their levels are left out of the gap. Our DFT code has no PAW file of Eu, Gd or Yb with 4f in the core, so VASP calculated these cells. The undoped ones are our DFT code's. The blank's layer has as many cations as this one. What HSE06 adds to the blank is taken from a blank with eight. No cell was tested for whether bonds still join the silica to the hafnia.", "check_against_measurements": "At this dose the method failed its check. With La, Al and Y, mean shifts from the blank were 0.165 V off, where predicting no shift gives 0.166, though the three came out in the measured order. From the stack with no layer, which wasn't the check's zero, they were 0.05 V off. The measured values were interpolated or scaled from other doses, and the other elements and quantities are unchecked at this one. No measured shift was compared for Ce. No measured shift was compared for Yb.", "limits": "There is no silicon channel, gate metal or fixed charge, and the layer was put at the interface by hand. The potentials have no explicit long-range electrostatics. PET-MAD's energies favour large dipoles more than r²SCAN's do, so it probably exaggerates differences between layers. The slab's free faces can set its gap. The melt's height is fixed by an assumed volume for each oxide, which the added thickness mostly repeats.", "note": "This is one small glass. Its step scatters from glass to glass by 0.6 to 1.2 V, depending on the layer, so only the mean of many is a prediction. A state's shares are of its weight inside VASP's PAW spheres, and another division would give other shares.", "zero_of_the_shifts": "The blank only adds HfO₂ to HfO₂, which should shift nothing, yet its vacuum step lies 0.21 ± 0.05 V from that of the stack with no layer, for an unknown cause. So the zero of these shifts is unsure by about that much, and those from the blank were mostly more negative than the measured ones.", "threshold_shift_of_all_cells_V": {"mean": -0.228, "standard_error": 0.074, "cells": 122, "mean_from_the_stack_with_no_layer": -0.015}, "r2SCAN": {"vacuum_step_hafnia_less_silica_eV": -2.182, "slab_gap_eV": 1.515, "highest_filled_state_shares": {"O": 0.97, "Si": 0.0, "Hf": 0.0, "Yb": 0.02, "Ce": 0.0}, "lowest_empty_state_shares": {"O": 0.02, "Si": 0.0, "Hf": 0.01, "Yb": 0.0, "Ce": 0.97}, "threshold_shift_V": 1.122, "largest_force_left_eV_per_angstrom": 0.097, "dopants": {"Ce": {"effective_coordination_number": 4.99, "oxygen_bond_angstrom": 2.246, "share_of_its_oxygens_on_Si": 0.25, "share_of_its_oxygens_on_Hf": 0.92}, "Yb": {"effective_coordination_number": 4.52, "oxygen_bond_angstrom": 2.132, "share_of_its_oxygens_on_Si": 0.4, "share_of_its_oxygens_on_Hf": 0.7}}, "Si_O_Si_bridges": 42, "oxygens_on_one_Si": 12, "O_O_bonds": 0}, "structure_from_the_learned_potentials": {"cell_angstrom": [10.5, 10.5, 28.0], "elements": "O O Si O O O O Si Si O O Si O O O Si O O Si Si Si O O Si O O O Si O O Si Si O O O O O Si Si O O O Si Si O O Si O O Si O O O O O O O O O Si O Si Si O O O O Si Si O O Si Hf O O O Hf Hf O O O Hf O Hf O Hf Hf O O Hf Hf O O O O Hf O O O O Hf Hf O Hf Hf O O O O O O O O O Hf Hf Hf Hf O O O O O Hf O O Hf O O O O Hf O O O Hf Hf O O O Hf O O O O Yb O Ce Yb O O O Ce O O", "tags": "10001011101011000110110111110011001110110101000100010101111001010000100011221212111121222222212221121212211211221112122212211111111212221122122111111111111", "positions_angstrom": [[1.93, 10.209, 12.665], [0.514, 7.755, 8.1], [7.578, 5.099, 6.138], [5.448, 2.96, 7.492], [10.037, 0.36, 11.773], [6.96, 9.418, 5.921], [7.666, 7.679, 14.424], [10.015, 5.014, 13.801], [2.95, 0.342, 9.673], [1.35, 4.02, 5.554], [1.364, 6.77, 11.693], [0.034, 3.964, 6.538], [1.686, 1.046, 10.404], [6.316, 5.567, 15.302], [3.249, 5.728, 5.784], [6.077, 6.374, 8.392], [7.47, 6.648, 5.564], [9.968, 6.31, 9.938], [1.051, 0.832, 11.886], [3.808, 7.034, 6.548], [5.996, 2.954, 10.81], [7.271, 2.182, 10.032], [5.039, 7.69, 5.719], [8.97, 7.417, 15.322], [2.351, 4.297, 11.393], [7.864, 10.177, 13.006], [9.538, 5.924, 15.046], [5.656, 5.832, 11.347], [6.71, 7.757, 7.825], [0.316, 5.029, 7.73], [7.844, 0.771, 9.358], [3.438, 9.642, 12.415], [4.504, 6.445, 7.922], [2.979, 3.756, 7.625], [10.116, 8.49, 15.173], [3.801, 10.073, 10.86], [9.567, 5.752, 12.444], [4.164, 3.02, 8.449], [10.22, 6.854, 11.448], [8.762, 0.978, 16.591], [4.05, 3.232, 5.301], [2.054, 6.021, 9.345], [5.555, 2.891, 5.886], [8.818, 9.795, 11.787], [9.461, 0.794, 8.732], [3.743, 1.508, 8.858], [9.966, 0.881, 7.202], [7.95, 10.063, 10.422], [0.534, 10.145, 6.89], [2.902, 4.169, 6.034], [2.411, 9.718, 8.629], [6.302, 6.398, 9.976], [6.595, 4.036, 5.374], [6.346, 4.369, 11.562], [0.008, 2.388, 6.926], [9.523, 8.291, 11.723], [6.098, 6.613, 12.696], [4.827, 3.582, 9.809], [3.392, 8.066, 12.743], [0.559, 6.25, 8.74], [9.084, 4.483, 5.972], [6.277, 6.88, 14.267], [1.488, 8.949, 7.544], [5.436, 1.992, 11.948], [8.576, 0.774, 6.392], [6.12, 1.372, 5.711], [6.996, 5.216, 7.673], [7.029, 0.372, 6.647], [2.502, 5.812, 10.886], [2.605, 8.134, 6.658], [6.599, 0.377, 8.271], [6.583, 7.89, 6.2], [2.407, 3.581, 13.226], [2.891, 9.032, 19.101], [6.526, 5.62, 22.691], [1.607, 0.372, 20.885], [4.326, 4.111, 18.634], [2.718, 9.119, 21.167], [1.158, 2.179, 12.739], [9.384, 3.87, 20.686], [5.743, 1.095, 18.294], [2.173, 2.287, 16.794], [8.368, 7.175, 16.868], [9.775, 2.565, 15.643], [4.084, 2.122, 22.655], [4.522, 9.596, 15.588], [0.132, 0.369, 22.272], [4.137, 0.373, 20.691], [9.333, 2.122, 22.646], [2.721, 2.122, 21.176], [7.968, 5.619, 21.163], [9.331, 5.625, 22.642], [6.528, 9.115, 22.691], [5.928, 3.666, 17.333], [1.275, 2.12, 22.699], [5.383, 0.366, 22.276], [4.135, 3.869, 20.692], [0.659, 3.692, 16.522], [8.281, 9.207, 19.084], [6.854, 3.868, 20.884], [3.821, 7.33, 18.302], [5.382, 7.367, 22.269], [4.494, 10.27, 13.523], [5.382, 3.868, 22.277], [7.97, 2.119, 21.169], [0.081, 9.209, 17.946], [0.256, 6.022, 18.443], [1.605, 3.87, 20.886], [4.84, 8.986, 17.525], [3.109, 0.431, 16.783], [9.382, 7.369, 20.68], [6.854, 0.368, 20.881], [8.477, 3.752, 16.865], [3.022, 6.839, 16.583], [6.901, 1.8, 16.911], [0.13, 3.87, 22.274], [7.167, 5.375, 17.269], [2.718, 5.622, 21.169], [1.274, 5.622, 22.693], [9.386, 0.374, 20.684], [8.198, 5.64, 18.988], [4.132, 7.367, 20.685], [6.527, 2.116, 22.695], [4.055, 0.19, 18.577], [8.226, 2.027, 18.997], [5.073, 7.783, 14.868], [9.452, 0.469, 18.573], [3.178, 2.21, 18.85], [2.608, 8.978, 15.129], [1.155, 4.955, 13.939], [5.434, 5.951, 18.223], [0.129, 7.369, 22.266], [6.102, 0.285, 15.701], [1.601, 7.37, 20.874], [4.085, 9.118, 22.641], [7.968, 9.119, 21.161], [4.838, 3.872, 15.325], [3.001, 5.545, 19.089], [6.852, 7.369, 20.874], [1.276, 9.117, 22.691], [9.488, 7.612, 18.567], [9.334, 9.12, 22.637], [4.083, 5.622, 22.647], [0.519, 1.721, 18.205], [6.369, 2.634, 14.996], [0.961, 9.779, 16.062], [9.409, 3.534, 13.98], [2.769, 6.951, 14.441], [6.298, 0.928, 13.528], [0.832, 1.312, 15.498], [3.906, 4.999, 13.944], [4.069, 6.113, 11.12], [10.135, 4.099, 18.54], [3.328, 2.569, 14.814], [3.434, 3.926, 16.871]]}, "structure_after_r2SCAN": {"cell_angstrom": [10.5, 10.5, 28.0], "elements": "O O Si O O O O Si Si O O Si O O O Si O O Si Si Si O O Si O O O Si O O Si Si O O O O O Si Si O O O Si Si O O Si O O Si O O O O O O O O O Si O Si Si O O O O Si Si O O Si Hf O O O Hf Hf O O O Hf O Hf O Hf Hf O O Hf Hf O O O O Hf O O O O Hf Hf O Hf Hf O O O O O O O O O Hf Hf Hf Hf O O O O O Hf O O Hf O O O O Hf O O O Hf Hf O O O Hf O O O O Yb O Ce Yb O O O Ce O O", "tags": "10001011101011000110110111110011001110110101000100010101111001010000100011221212111121222222212221121212211211221112122212211111111212221122122111111111111", "positions_angstrom": [[1.919, 10.195, 12.637], [0.514, 7.755, 8.1], [7.578, 5.099, 6.138], [5.448, 2.96, 7.492], [10.022, 0.316, 11.773], [6.96, 9.418, 5.921], [7.6, 7.682, 14.438], [9.896, 4.929, 13.772], [2.944, 0.349, 9.662], [1.35, 4.02, 5.554], [1.314, 6.739, 11.736], [0.034, 3.964, 6.538], [1.672, 1.046, 10.397], [6.21, 5.581, 15.315], [3.249, 5.728, 5.784], [6.077, 6.374, 8.392], [7.47, 6.648, 5.564], [9.958, 6.296, 9.932], [1.026, 0.813, 11.867], [3.808, 7.034, 6.548], [6.005, 2.947, 10.799], [7.278, 2.181, 10.028], [5.039, 7.69, 5.719], [8.902, 7.328, 15.308], [2.271, 4.28, 11.426], [7.845, 10.165, 13.011], [9.339, 5.797, 15.016], [5.628, 5.811, 11.35], [6.71, 7.757, 7.825], [0.316, 5.029, 7.73], [7.847, 0.767, 9.353], [3.43, 9.644, 12.386], [4.504, 6.445, 7.922], [2.979, 3.756, 7.625], [10.149, 8.302, 15.188], [3.805, 10.093, 10.85], [9.497, 5.694, 12.417], [4.164, 3.02, 8.449], [10.165, 6.819, 11.452], [8.634, 0.964, 16.593], [4.05, 3.232, 5.301], [2.041, 6.03, 9.375], [5.555, 2.891, 5.886], [8.79, 9.768, 11.784], [9.461, 0.794, 8.732], [3.743, 1.508, 8.858], [9.966, 0.881, 7.202], [7.941, 10.053, 10.416], [0.534, 10.145, 6.89], [2.902, 4.169, 6.034], [2.411, 9.718, 8.629], [6.262, 6.392, 9.983], [6.595, 4.036, 5.374], [6.343, 4.36, 11.568], [0.008, 2.388, 6.926], [9.473, 8.253, 11.75], [6.036, 6.597, 12.71], [4.826, 3.581, 9.813], [3.383, 8.06, 12.694], [0.559, 6.25, 8.74], [9.084, 4.483, 5.972], [6.199, 6.892, 14.272], [1.488, 8.949, 7.544], [5.448, 1.976, 11.936], [8.576, 0.774, 6.392], [6.12, 1.372, 5.711], [6.996, 5.216, 7.673], [7.029, 0.372, 6.647], [2.462, 5.792, 10.912], [2.605, 8.134, 6.658], [6.599, 0.377, 8.271], [6.583, 7.89, 6.2], [2.308, 3.576, 13.241], [2.801, 9.038, 19.076], [6.437, 5.629, 22.649], [1.518, 0.381, 20.843], [4.222, 4.131, 18.604], [2.629, 9.128, 21.125], [1.12, 2.147, 12.749], [9.295, 3.879, 20.644], [5.6, 1.153, 18.261], [2.11, 2.292, 16.743], [8.298, 7.13, 16.856], [9.681, 2.514, 15.661], [3.995, 2.131, 22.613], [4.435, 9.599, 15.572], [0.043, 0.377, 22.23], [4.048, 0.381, 20.649], [9.244, 2.13, 22.604], [2.632, 2.13, 21.134], [7.879, 5.628, 21.121], [9.242, 5.633, 22.6], [6.439, 9.124, 22.649], [5.826, 3.682, 17.325], [1.186, 2.129, 22.657], [5.294, 0.375, 22.234], [4.046, 3.878, 20.65], [0.574, 3.661, 16.501], [8.183, 9.201, 19.055], [6.764, 3.876, 20.842], [3.748, 7.346, 18.275], [5.292, 7.375, 22.227], [4.469, 10.261, 13.512], [5.293, 3.876, 22.235], [7.881, 2.127, 21.127], [-0.04, 9.22, 17.921], [0.133, 6.02, 18.43], [1.515, 3.878, 20.844], [4.748, 9.015, 17.511], [2.99, 0.415, 16.764], [9.293, 7.377, 20.638], [6.765, 0.377, 20.84], [8.372, 3.72, 16.858], [2.934, 6.91, 16.567], [6.784, 1.813, 16.891], [0.04, 3.878, 22.232], [7.07, 5.362, 17.265], [2.629, 5.63, 21.127], [1.185, 5.631, 22.651], [9.297, 0.382, 20.642], [8.087, 5.642, 18.969], [4.043, 7.376, 20.643], [6.438, 2.125, 22.653], [3.95, 0.196, 18.548], [8.122, 2.026, 18.986], [4.994, 7.8, 14.861], [9.334, 0.458, 18.547], [3.049, 2.222, 18.804], [2.541, 8.993, 15.051], [1.036, 4.919, 13.944], [5.336, 5.961, 18.187], [0.04, 7.378, 22.224], [6.002, 0.294, 15.692], [1.512, 7.379, 20.832], [3.995, 9.126, 22.599], [7.879, 9.127, 21.119], [4.741, 3.898, 15.334], [2.92, 5.566, 19.065], [6.763, 7.378, 20.832], [1.187, 9.125, 22.649], [9.393, 7.61, 18.539], [9.244, 9.129, 22.595], [3.994, 5.631, 22.605], [0.351, 1.762, 18.196], [6.251, 2.652, 15.001], [0.897, 9.739, 16.042], [9.33, 3.429, 13.969], [2.657, 6.969, 14.373], [6.273, 0.922, 13.526], [0.729, 1.276, 15.515], [3.79, 4.992, 13.953], [4.032, 6.047, 11.154], [10.028, 4.065, 18.505], [3.229, 2.571, 14.845], [3.338, 3.953, 16.854]]}, "run_times": ["melt and quench of 2 cells with the learned potential PET-MAD, 64 runs (155 atoms): 1,972 to 4,486 s each on 4 vCPUs (AMD EPYC, Intel Xeon).", "r²SCAN relaxation in VASP, 128 runs (155 atoms): 1,279 to 12,850 s each on 16 vCPUs (AMD EPYC, Intel Xeon).", "HSE06 single point in VASP, 4 runs (155 atoms): 1,274 to 2,523 s each on 16 vCPUs (AMD EPYC, Intel Xeon)."]}